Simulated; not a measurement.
{"formula": "CuInSe2", "space_group": "I-42d", "property": "sound speeds, the Debye temperature, and rough estimates of the thermal conductivity", "method": {"name": "Christoffel's equation for sound, starting from the crystal as relaxed in revTPSS", "program": "VASP 6.6.1", "run_in": "revTPSS", "by_quantity": ["Debye temperature, longitudinal speed of sound, transverse speed of sound: revTPSS, from the elastic constants"], "in_general": "The elastic constants, from strained cells in the ground state's own method, give the speeds and the Debye temperature. Cahill's model gives the conductivity of a glass, and Slack's formula a rough one for the crystal, with no scattering calculated and the anharmonicity guessed from Poisson's ratio. In our test on 51 measured crystals, with r²SCAN's elastic constants, Slack's was typically off by a factor of 2.6, either way. The ground state's own program gives the stresses. Our own scripts fit the elastic constants to them, and apply the published formulas."}, "structure": {"cell": {"a": 5.797, "c": 11.677}, "sites": [["Cu", "4a", 0, 0, 0], ["In", "4b", 0, 0, 0.5], ["Se", "8d", 0.2182, 0.25, 0.125]], "relaxed_in": "revTPSS", "starting_structure": "a measured one from the Crystallography Open Database"}, "values": {"longitudinal_sound_speed_of_a_polycrystal_in_km/s": 3.88, "shear_sound_speed_of_a_polycrystal_in_km/s": 1.89, "Debye_mean_of_the_sound_speeds_in_km/s": 2.1, "highest_sound_speed_in_any_direction_in_km/s": 4.14, "lowest_sound_speed_in_any_direction_in_km/s": 1.43, "acoustic_impedance_of_a_polycrystal_in_MRayl": 22.1, "Debye_temperature_from_the_elastic_constants_in_K": 215, "least_lattice_thermal_conductivity_at_300_K_by_Cahill's_model_in_W/(m_K)": 0.48, "lattice_thermal_conductivity_at_300_K_by_Slack's_formula_in_W/(m_K)": null}, "notes_on_the_results": {"notes": ["Sound, from the elastic constants by VASP's revTPSS: in a polycrystal 3.88 km/s lengthwise and 1.89 in shear, from a bulk modulus of 58.8 GPa, a shear modulus of 20.3 GPa and a density of 5.69 g/cm³. Its acoustic impedance is 22.1 MRayl.", "The three waves' speeds in km/s are 3.61, 2.26 and 2.25 along a; 3.64, 2.26 and 2.26 along c. Over all directions they range from 1.43 to 4.14.", "Debye temperature: 215 K, from a mean speed of 2.10 km/s, which is over the single crystal's directions and weights the slowest waves most.", "Cahill's model gives 0.48 W/(m K) at 300 K for the conductivity that its lattice would have as a glass, which is roughly the least that it could have.", "In revTPSS it is a metal, whose electrons carry and scatter heat, so Slack's estimate is left out."]}, "run_times": {"this_calculation": ["The learned potential PET-OMat, finite-difference Hessian to precondition DFT's relaxation, 4 runs (8 atoms): 10 to 11 s each on 4 vCPUs (Intel Xeon), summing to 42 s.", "VASP, revTPSS relaxation in a fixed cell for the elastic constants, 4 runs (8 atoms, 12×12×12 k-mesh): from 15 min to 32 min (both of those: 3 steps) on 32 vCPUs, summing to 94 min.", "Together these used 50 vCPU-hours."]}}